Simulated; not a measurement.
{"step": "Si2Cl6* → SiCl2SiCl3* + Cl*", "covered_by": "CH3O*, 6 in the cell, or 3.9 a nm²", "face": "NbSi₂(10-12)", "about": "Part of a network of reactions for the thermal atomic layer deposition of NbSi2 on itself. The slab was cut from the crystal at rev-vdW-DF2's lattice (a = 4.810, c = 6.607 Å), and is 7.6 Å thick, with its lowest 52% of atoms held and Si outermost. In rev-vdW-DF2 it had the lowest surface energy, by only 1 to 3%, of 24 endings of 6 low-index faces that aren't polar, each in its smallest cell, at chemical potentials midway between those of the film's equilibria with its two neighbouring solids. In rev-vdW-DF2's tests of this slab with Cl, CO and an adatom, a finer k-mesh than the energies' moved an energy of adsorption by up to 0.006 eV (0.5%), a wider cell (where the site was the same) by 0.01 eV (1.0%), and more held layers by 0.03 eV (2.5%), where the percentages are of those energies' mean size.", "method": "Plane-wave PAW DFT in our DFT code. rev-vdW-DF2 made the structures and vibrations, from starts that learned potentials proposed, and r²SCAN+rVV10, optB88-vdW and RPBE are single points on those structures. optB88-vdW is close kin to rev-vdW-DF2, so their agreement shows little. RPBE has no dispersion, so it binds large fragments too weakly, to the slab and to each other. A star marks what is adsorbed. Energies are electronic, with no zero-point energy unless they say so. PET-MAD ran with D3 dispersion. The slab is Nb27Si60, with its lowest 45 atoms held, in a cell of 1.53 nm² by 25 Å, with a dipole correction. Its k-mesh is 2×2 shifted for structures and 3×3 shifted for energies, which are extrapolated from a Gaussian smearing of 0.2 eV. Each energy had a search for lower electronic states. rev-vdW-DF2's also tested for a magnet, and the other methods have spin only where it found one. In a bond or a structure the slab's atoms are marked (s) and the layer's (l), and z is from the slab's highest atom under the layer alone. Atoms count as bonded within 1.22 times the sum of their covalent radii plus 0.1 Å, and hollows of different stacking aren't told apart. Wavenumbers are with the slab held still, so by the reduced mass the stretch of a bond to one of its atoms is too low, by up to about half where that atom is much the lighter. The layer is held still too, so the stretch of a heavy atom's bond to one of its light atoms can be several times too low. The layer's copies are spectators, and whatever the equation names is added to them. Every structure has that same count, which stay whole on the slab but are arranged anew, and its energy is taken against the layer alone, as its own search arranged it, which needn't be the lowest way. What is added can squeeze the spectators into the rest of a small cell, which can cost more than on a wide face at this coverage. Only a metal atom that is added, bare or in a complex, may bond to spectators, and not if one of its ligands is their like. Any other bond to one counts as another species, and so as another step. Whether such a layer would form, or last at a process's temperature, isn't tested here. Each reactant and product is at its lowest found, in a cell of its own with the whole layer. But Si2Cl6* was sought by landing the free molecule, so a lower form may lie behind a barrier. A path may pass through such a form, and the values still count from the given one.", "the_layer_alone_in_rev-vdW-DF2": {"copies_by_their_bonds": {"O to 1 Nb and 1 Si": 6}}, "search": "The learned potential PET-MAD began 18 scans and 40 guesses with the bonds half made, tried tops in 64 further arrangements of the spectators, and refined the lowest. DFT tried 3 of its lowest paths, and a lower one may exist. Moves between sites, of the spectators too, are taken to be faster than the step.", "known_errors": ["Against 15 barriers of small molecules on Ru, Rh, Ir and NiAl, derived from measurements (three are those of functionals that match molecular beams, one of them RPBE), the mean absolute error was 0.41 eV (46% of the mean size) in rev-vdW-DF2, 0.50 (55%) in r²SCAN+rVV10, 0.35 (39%) in optB88-vdW and 0.16 (18%) in RPBE. On average rev-vdW-DF2 put the 7 from the gas 0.56 eV (77%) too low, the 5 splittings on the surface 0.29 eV (31%) too low and the 3 recombinations 0.28 eV (22%) too high. In rev-vdW-DF2, 29 differences between them of over 0.2 eV (0.87 on average) were 58% off, and 86% had the right sign. So rev-vdW-DF2 missed our pass mark (0.2 eV and 25%, with differences under 50% off and 85% right in sign). RPBE met it. Trends between faces are barely tested. No measured case had a halogen, a precursor or a large ligand, or was on Mo or a silicide.", "That check is of clean faces. Among spectators only two values were checked, water's binding among O on Ru and CO's barrier to burning among O on Rh (with 0.44 of a layer, against the measured 0.5), and the mean absolute error was 0.18 eV (20% of the mean size) in rev-vdW-DF2, 0.33 (37%) in r²SCAN+rVV10, 0.18 (21%) in optB88-vdW and 0.27 (30%) in RPBE. These are too few for a pass.", "A lower arrangement may exist. A fragment that is no step's reactant has seldom had such a start.", "Of 161 random states and tops on covered faces, a search twice as long from another seed found one lower by over 0.1 eV for 29 (18%), by 1.12 eV at most, and only a higher one for 25. It found one for 1 of the 2 that had none.", "In 14 random cases with no spin in the narrower cells, VASP's r²SCAN+rVV10 gave the saddles' heights over their two ends within 0.008 eV of this program's on average (1.0% of their mean size), and 0.04 eV at worst."], "outcome": "The top is a saddle that was converged on DFT's forces, with a negative curvature along its mode. DFT relaxations from its two sides gave the structures before and after it. Those could stop at 0.05 eV/Å, so either may be a shelf and no true minimum.", "top_above_the_reactants_eV": {"covered": {"rev-vdW-DF2": 0.58, "r²SCAN+rVV10": 0.65, "optB88-vdW": 0.63, "RPBE": 0.66, "range": "0.08 eV, 13% of their mean size (0.07 eV without RPBE)"}, "clean": {"rev-vdW-DF2": 0.29, "r²SCAN+rVV10": 0.4, "optB88-vdW": 0.33, "RPBE": 0.71}}, "top_above_the_free_molecule_eV": {"covered": {"rev-vdW-DF2": -0.19, "r²SCAN+rVV10": -0.08, "optB88-vdW": -0.42, "RPBE": 1.55, "range": "1.97 eV, 352% of their mean size (0.34 eV without RPBE)", "signs": "differ, but only by RPBE's"}, "clean": {"rev-vdW-DF2": -0.23, "r²SCAN+rVV10": -0.14, "optB88-vdW": -0.34, "RPBE": 1.14}}, "rise_of_the_top_from_the_clean_face_eV": {"rev-vdW-DF2": 0.04, "r²SCAN+rVV10": 0.06, "optB88-vdW": -0.08, "RPBE": 0.41, "range": "0.49 eV, 332% of their mean size (0.14 eV without RPBE)", "signs": "differ"}, "rates": {"about": "By transition-state theory, at kT/h over the highest in free energy of the top and the two sides, with no tunnelling, diffusion or count of equivalent paths. Where two fragments meet, a constant is per site, and is to be multiplied by both coverages. The adsorbate's atoms vibrate harmonically on a rigid slab, with imaginary modes and those under 50 cm⁻¹ raised to that, which understates the entropy of what is loosely bound. They leave out the layer's own vibrations and the entropy of its arrangements. The products apart have no energy here, so no rise to them is counted.", "°C": [200, 300, 400], "forward": {"rev-vdW-DF2_zero_point_change_to_the_top_eV": 0.0, "rev-vdW-DF2_prefactor_over_the_top_at_300_°C_per_s": "3.9e+12", "log10_rate_constant_per_s": {"rev-vdW-DF2": [6.4, 7.5, 8.3], "r²SCAN+rVV10": [5.7, 6.9, 7.8], "optB88-vdW": [5.9, 7.1, 7.9], "RPBE": [5.6, 6.8, 7.7], "range": [0.8, 0.7, 0.6], "range_without_RPBE": [0.7, 0.6, 0.5]}}, "from_the_gas": {"about": "Of an ideal gas that is trapped at every collision, and then either leaves or takes this step, on 15 sites a nm². It assumes a free way to where the path begins, which may be a ready hole in the layer, so the real chance may be orders of magnitude lower.", "collisions_per_site_and_s_at_10_Pa": [4900.0, 4500.0, 4100.0], "log10_chance_per_collision_if_the_way_in_is_free": {"rev-vdW-DF2": [-3.3, -3.4, -3.5], "r²SCAN+rVV10": [-4.5, -4.4, -4.4], "optB88-vdW": [-0.9, -1.5, -1.9], "RPBE": [-21.8, -18.8, -16.6], "range": [20.9, 17.3, 14.7], "range_without_RPBE": [3.6, 2.9, 2.5]}}}, "in_rev-vdW-DF2": {"apart": {"Si2Cl6*": "Si to 1 Si; Cl to 1 Nb (×2)"}, "along_the_path": {"before": {"eV_against_the_top_on_the_structures_mesh": -0.43, "parting_Si5–Cl8_Å": 2.49, "bonded": "Cl to 1 Nb (×3); Si to 1 Si"}, "top": {"eV_against_the_top_on_the_structures_mesh": 0.0, "parting_Si5–Cl8_Å": 3.91, "bonded": "Cl to 1 Nb (×2); Si to 1 Si; Cl to 1 Nb and 1 Si"}, "after": {"eV_against_the_top_on_the_structures_mesh": -0.08, "parting_Si5–Cl8_Å": 4.28, "bonded": "Cl to 1 Nb (×2); Si to 1 Si; Cl to 2 Nb and 1 Si"}}, "at_the_top": {"bonds_to_the_slab_Å": {"Cl3–Nb(s)": [2.9], "Si5–Si(s)": [2.31], "Cl6–Nb(s)": [2.93], "Cl8–Si(s)": [2.56], "Cl8–Nb(s)": [2.63]}, "own_bonds_Å": {"Cl1–Si2": 2.05, "Si2–Cl3": 2.13, "Si2–Cl4": 2.06, "Si2–Si5": 2.36, "Si5–Cl6": 2.13, "Si5–Cl7": 2.08}, "bader_charge_e": -1.19, "bader_charges_e": {"Cl1": -0.71, "Si2": 1.9, "Cl3": -0.73, "Cl4": -0.72, "Si5": 1.16, "Cl6": -0.73, "Cl7": -0.73, "Cl8": -0.63}, "work_function_eV": {"the_layer_alone": 3.12, "with_it": 3.98}, "wavenumbers_cm-1": "52i 25 44 52 59 72 76 82 99 101 110 131 139 167 183 194 209 252 334 436 464 505 554 559", "to_the_nearest_spectators_Å": ["Cl7–H(l) 2.99", "Cl1–O(l) 3.12", "Cl8–O(l) 3.20"], "structure_Å": "Cl1 0.00 0.00 3.70; Si2 -1.80 0.94 3.42; Cl3 -3.10 -0.24 2.20; Cl4 -2.77 1.07 5.23; Si5 -1.58 2.90 2.12; Cl6 0.45 3.52 2.25; Cl7 -2.65 4.37 3.13; Cl8 -5.34 3.18 1.09; Nb(s) -2.65 -0.27 -0.66; Si(s) -1.82 2.18 -0.07; Nb(s) 0.61 3.29 -0.67; Nb(s) -4.09 2.68 -1.16; Si(s) -6.45 1.54 -0.53; H(l) -1.40 7.01 2.50; O(l) -0.76 -2.34 1.78; O(l) -6.87 0.40 0.68"}}, "notes": ["Si2Cl6* is bound differently on the clean face (no bond to the slab), so the two faces' values are of unlike states.", "The two faces' tops are bound in unlike ways, so their difference includes a change of path.", "In RPBE the reactant lies above the free molecule at this structure, so barriers and rates from that state mean little there."], "doubts": ["The barrier to getting through the layer from the gas has no estimate here, and may be what limits this step.", "Some of these results are doubtful; see the notes after them."], "notes_on_the_results": {"doubts": ["Si2Cl6*, with the layer, moves an atom of the slab by about 1.1 Å, so it doesn't simply lie on the face as that was cut.", "In rev-vdW-DF2 1 of 6 starts of Si2Cl6* didn't stay as they were. The lowest of those became SiCl2SiCl3* + Cl*, 0.42 eV above the given state, which may be short-lived."]}, "run_times": ["a search for a fragment's layers with the learned potential PET-MAD (197 atoms): 9,747 s on 16 vCPUs (AMD EPYC).", "anneals by molecular dynamics, and relaxations with a learned potential, and not DFT (117 atoms): 45 s on one shared H100.", "relaxations with a learned potential, and not DFT (117 atoms): 1 s on one shared H100.", "rev-vdW-DF2 relaxation of a slab in our DFT code, 5 runs (117 atoms): 162 to 861 s each on 16 vCPUs (AMD EPYC, Intel Xeon).", "rev-vdW-DF2 single point on a slab in our DFT code, with a search for lower electronic states, 3 runs (117 to 125 atoms): 44 to 436 s each on 16 vCPUs (AMD EPYC, Intel Xeon).", "a search for a fragment's poses with the learned potential PET-MAD (95 atoms): 624 s on 16 vCPUs (AMD EPYC).", "a search for a step's saddles with the learned potential PET-MAD, 2 runs (95 to 125 atoms): 2,530 to 2,927 s each on 16 vCPUs (AMD EPYC).", "a search for a fragment's poses among spectators with the learned potential PET-MAD (125 atoms): 2,144 s on 16 vCPUs (AMD EPYC).", "rev-vdW-DF2 search for a saddle and its ends in our DFT code, with the learned potential PET-MAD choosing the steps (125 atoms): 2,503 s on 16 vCPUs (AMD EPYC).", "r²SCAN+rVV10 single point on a slab in our DFT code, with a search for lower electronic states, 2 runs (117 to 125 atoms): 239 to 265 s each on 16 vCPUs (AMD EPYC, Intel Xeon).", "optB88-vdW single point on a slab in our DFT code, with a search for lower electronic states, 2 runs (117 to 125 atoms): 78 to 193 s each on 16 vCPUs (AMD EPYC, Intel Xeon).", "RPBE single point on a slab in our DFT code, with a search for lower electronic states, 2 runs (117 to 125 atoms): 66 to 122 s each on 16 vCPUs (AMD EPYC, Intel Xeon).", "rev-vdW-DF2 force constants of an adsorbate by finite differences in our DFT code, 2 runs (125 atoms): 358 to 1,308 s each on 16 vCPUs (AMD EPYC, Intel Xeon)."]}